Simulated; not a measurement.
{"formula": "AgAu", "space_group": "I4_1/amd", "property": "Bader charges", "method": {"name": "r²SCAN, with Bader's analysis of the density", "program": "our DFT code", "known_error": "In our tests on over 100 crystals, our DFT code's and VASP's mean charges of an element differed by 0.01 e in the median, and by about 0.3 e at most, in perchlorates, where our DFT code's match a calculation with all the electrons."}, "notes": ["A Bader charge is not an oxidation state: in a salt it's usually smaller, and in an alloy it also counts how the atoms share the space.", "Our own script averages the atoms' charges, and gives any maximum of the density on a bond between two like atoms of a non-metal or metalloid to those atoms.", "Electrons between the atoms, as in an electride, count as an atom's unless the density has a maximum there.", "The values leave out spin–orbit coupling."], "values": {"mean_charges_e": {"Ag": 0.22, "Au": -0.22}, "mean_basin_volumes_Å3": {"Ag": 15.8, "Au": 19.0}}, "structure": {"origin_choice": 2, "cell": {"a": 4.116, "c": 8.216}, "sites": [["Ag", "4a", 0, 0.75, 0.125], ["Au", "4b", 0, 0.25, 0.375]], "relaxed_in": "r²SCAN", "starting_structure": "a calculated one from the Alexandria database"}, "ground_state": {"method": "r²SCAN", "program": "our DFT code", "energy_above_hull_meV_per_atom": 0, "magnetic_order": "none"}, "notes_on_the_results": {"notes": ["The remaining notes are on the crystal's structure and ground state.", "The crystal's relaxation began in space group Fddd with 4 atoms in the primitive cell, and ended within 0.03 Å of the higher symmetry of space group I4_1/amd."]}, "run_times": {"this_property": ["Our DFT code, r²SCAN single point with Bader charges (4 atoms, 3,200 k-points): 19 s on 4 vCPUs (AMD EPYC)."]}}